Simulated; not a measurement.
{"formula": "La2Ag4Ga3Sn", "space_group": "P-4m2", "property": "relaxed structure and formation energy", "method": {"name": "r²SCAN", "program": "dft", "known_error": "On alloys and other crystals with few anions or none in our tests, it missed measured formation enthalpies by 0.05 eV per atom and volumes by 1.5% on average. Its competing phases and elements may have used any of our builds. Put on one zero, their energies agreed within 0.13 meV per atom in nine of ten, but about one magnetic run in fifty ended in another state."}, "notes": ["A learned potential took the relaxation's first steps, and DFT finished it. No distortion of lower symmetry was looked for, except any that an order of spins or orbitals brings, so the crystal may be unstable against one.", "The values with spin–orbit coupling rest on a further run, with no atom moved. All the others leave it out.", "The hull is built from a list of measured and predicted phases of these elements, in the same method. Most of those were relaxed by a learned potential and then loosely by DFT, which in a few left the potential's cell as it was.", "In our tests the cohesive energies of 22 transition metals missed by 0.4 eV per atom on average, and a compound carries its elements' errors in proportion.", "The states at the Fermi level are averaged over about 0.1 eV.", "A label such as Ag1 counts that element's sites, in the structure's order.", "The formation energy is relative to double hcp La, fcc Ag, α-Ga and grey Sn.", "Our list of phases has no other structure of this formula, so none was compared.", "r²SCAN puts grey tin, the reference for Sn, about 0.1 eV per atom too far below white tin, the metal (against the real difference in Mehl et al., arXiv:2010.07168). So a metal's formation energy can be about 0.1 eV too high for each Sn atom, as our fit to measured intermetallics also finds, with a wide scatter. That changes its energy above the hull only where elemental Sn is a competing phase."], "structure": {"cell": {"a": 4.455, "c": 11.072}, "sites": [["La", "2g", 0, 0.5, 0.24], ["Ag", "1a", 0, 0, 0], ["Ag", "1b", 0.5, 0.5, 0], ["Ag", "2g", 0, 0.5, 0.6442], ["Ga", "1c", 0.5, 0.5, 0.5], ["Ga", "2g", 0, 0.5, 0.873], ["Sn", "1d", 0, 0, 0.5]], "relaxed_in": "r²SCAN", "before_relaxation": {"source": "a calculated one from the Alexandria database", "space_group": "P-4m2", "cell": {"a": 4.419, "c": 11.48}, "sites": [["La", "2g", 0, 0.5, 0.2397], ["Ag", "1a", 0, 0, 0], ["Ag", "1b", 0.5, 0.5, 0], ["Ag", "2g", 0, 0.5, 0.647], ["Ga", "1c", 0.5, 0.5, 0.5], ["Ga", "2g", 0, 0.5, 0.8695], ["Sn", "1d", 0, 0, 0.5]]}}, "values": {"formation_energy_eV_per_atom": -0.42, "energy_above_hull_meV_per_atom": 85, "cohesive_energy_eV_per_atom": 3.53, "band_gap_eV": 0.0, "states_at_fermi_level_per_eV_per_atom": 0.51, "unenhanced_sommerfeld_coefficient_mJ_per_K2_per_mol_of_atoms": 1.2, "density_g_per_cm3": 7.84, "volume_Å3_per_atom": 21.97, "magnetic_order": "none", "formation_energy_with_spin_orbit_eV_per_atom": -0.422, "band_gap_with_spin_orbit_eV": 0.0, "states_at_fermi_level_with_spin_orbit_per_eV_per_atom": 0.51, "dimensions_of_bonding": 3, "is_polar": false, "nearest_neighbours_Å": {"Ag–Ga": 2.53, "Ag–Sn": 2.74, "La–Ga": 3.39}, "neighbours": {"La": "6 Ga (4 at 3.39 and 2 at 3.64 Å), 8 Ag (4 at 3.40 and 4 at 3.47 Å) and 2 Sn at 3.64 Å", "Ag1 and Ag2": "4 Ga at 2.63 Å, 4 Ag at 3.15 Å and 4 La at 3.47 Å [distorted cuboctahedron]", "Ag3": "3 Ga (1 at 2.53 and 2 at 2.74 Å), 2 Sn at 2.74 Å and 4 La at 3.40 Å", "Ga1": "4 Ag at 2.74 Å, 4 Sn at 3.15 Å and 4 La at 3.64 Å [distorted cuboctahedron]", "Ga2": "5 Ag (1 at 2.53 and 4 at 2.63 Å) and 4 La at 3.39 Å", "Sn": "4 Ag at 2.74 Å, 4 Ga at 3.15 Å and 4 La at 3.64 Å [distorted cuboctahedron]"}, "lowest_mixture_of_other_formulas": [{"formula": "La3Ag4Sn4", "space_group": "Immm", "share_of_atoms": 0.275, "formation_energy_eV_per_atom": -0.645, "structure_is_from": "the Materials Project"}, {"formula": "LaAgGa3", "space_group": "I-4m2", "share_of_atoms": 0.25, "formation_energy_eV_per_atom": -0.572, "structure_is_by_analogy": true}, {"formula": "Ag", "share_of_atoms": 0.25}, {"formula": "LaGa2", "space_group": "P6/mmm", "share_of_atoms": 0.225, "formation_energy_eV_per_atom": -0.819, "structure_is_from": "the Materials Project"}], "energy_above_that_mixture_meV_per_atom": 85}, "notes_on_the_results": {"notes": ["No lower state came from starting with parallel or opposed spins."]}, "run_times": {"relaxation_and_ground_state": ["The learned potential PET-MAD, first guess at the structure, which DFT may not use (10 atoms): 12 s on 4 vCPUs (AMD EPYC).", "r²SCAN single point, 9 runs: from 23 s (10 atoms, 144 k-points, light settings) to 88 s (20 atoms, 72 k-points, spin-polarised, light settings) on 4 vCPUs (Intel Xeon), summing to 6.9 min.", "r²SCAN single point, 2 runs (20 atoms, 72 k-points, spin-polarised, light settings): 57 to 70 s each on 16 vCPUs (Intel Xeon).", "r²SCAN relaxation, 2 runs (10 atoms, 5 steps): 16 s (384 k-points) and 20 s (196 k-points) on 16 vCPUs (Intel Xeon).", "r²SCAN single point with band energies (10 atoms, 196 k-points, bands at 121 k-points): 31 s on 16 vCPUs (Intel Xeon).", "r²SCAN single point with density of states (10 atoms, 147 k-points, 1,176-point k-mesh for the density of states): 38 s on 16 vCPUs (Intel Xeon).", "r²SCAN+SOC single point with density of states (10 atoms, 147 k-points, 1,176-point k-mesh for the density of states): 92 s on 16 vCPUs (Intel Xeon).", "Together these used 1.9 vCPU-hours."]}}